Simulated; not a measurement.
{"formula": "K3MnU2Se6", "space_group": "C2/m", "property": "electric field gradients and quadrupole couplings", "method": {"name": "r²SCAN+rVV10", "program": "dft", "known_error": "In our tests on 74 crystals, none a known magnet or with a U, 83 quadrupole couplings lay typically 10% from the measured ones, but small ones can be far off, and in four salts with nearly degenerate d orbitals Fe's Mössbauer splittings were mostly 1.6 to 3 times too large."}, "notes": ["The gradients are for atoms at rest. Vzz is the tensor's principal value of largest size. A coupling is the size of eQVzz/h, for the isotope's tabulated quadrupole moment Q (Stone, IAEA, INDC(NDS)-0833, 2021). A site's number counts its element's sites in the structure's order.", "Spin–orbit coupling is left out, which can move the gradients at and beside U. In our tests it moved some heavy elements' by next to nothing, and Bi's in Bi₂Se₃ by over half.", "The remaining notes are on the crystal's structure and ground state.", "A partly filled 5f shell has several states in r²SCAN, and a calculation can end in one that is up to 0.1 eV per atom above the lowest, with another gap and another ranking of the magnetic orders.", "The ground state's moments on uranium are the spins alone, without the orbital moments that spin–orbit coupling brings. The real moments on uranium, and their order, may be quite different, or they may vanish.", "r²SCAN puts the filled 5f levels of uranium too high and the empty ones too low, so the real gap may be much wider than r²SCAN's.", "r²SCAN+rVV10 can choose the wrong magnetic order, or give one to a crystal that really has none."], "caution": "The crystal's structure or ground state is in some doubt; see the notes after the results.", "values": {"sites": {"K1": {"Vzz_1e21_V_per_m2": -1.65, "asymmetry": 0.18, "isotope": "39K", "quadrupole_coupling_size_MHz": 2.41, "highest_NQR_line_MHz": 1.21}, "K2": {"Vzz_1e21_V_per_m2": -1.6, "asymmetry": 0.13, "isotope": "39K", "quadrupole_coupling_size_MHz": 2.34, "highest_NQR_line_MHz": 1.17}, "Mn": {"Vzz_1e21_V_per_m2": 0.47, "asymmetry": 0.14, "Vzz_axis": "at 56° to its shortest bond (to Se)", "isotope": "55Mn", "quadrupole_coupling_size_MHz": 3.77, "highest_NQR_line_MHz": 1.13}, "U": {"Vzz_1e21_V_per_m2": null}, "Se1": {"Vzz_1e21_V_per_m2": 5.71, "asymmetry": 0.23}, "Se2": {"Vzz_1e21_V_per_m2": 5.74, "asymmetry": 0.33}}}, "structure": {"cell": {"a": 7.293, "b": 12.423, "c": 7.926, "beta": 107.7}, "sites": [["K", "2a", 0, 0, 0], ["K", "4g", 0, 0.3338, 0], ["Mn", "2d", 0, 0.5, 0.5], ["U", "4h", 0, 0.168, 0.5], ["Se", "4i", 0.2433, 0, 0.7025], ["Se", "8j", 0.2298, 0.3373, 0.7073]], "relaxed_in": "r²SCAN+rVV10", "starting_structure": "a calculated one from the Alexandria database"}, "ground_state": {"method": "r²SCAN+rVV10", "program": "dft", "energy_above_hull_meV_per_atom": 17, "magnetic_order": "antiferromagnetic"}, "notes_on_the_results": {"notes": ["In 10²¹ V/m², Vzz comes out as +8.07 (asymmetry 0.10) at U. That isn't given as a value, since the f shell may be partly filled, and this calculation can't be relied on for which of its orbitals are filled.", "By Löwdin's projections, Mn's d orbitals hold 5.31 electrons, and dxy + dx²−y² − (dxz + dyz)/2 − dz² is +0.02, with z along the axis of Vzz. These counts move charge from anions to cations, so they compare only between sites with like neighbours, and to about 0.03 electron. A positive imbalance makes Vzz more positive, but uneven p orbitals, which aren't counted, often outweigh it.", "The gradients are those of the magnetic state, whose order, uneven filling of the orbitals or slight distortion can give a site a gradient or an asymmetry that the structure's symmetry forbids. Where it makes a site's atoms differ, the largest is given. Vzz runs from +5.47 to +5.71 at Se1. An NQR line leaves out the hyperfine field of that order, which would split it.", "The remaining notes are on the crystal's structure and ground state.", "The ground state's band edges weren't searched for again with spin–orbit coupling, so its gap with that may be too wide."]}, "run_times": {"this_property": ["r²SCAN+rVV10 single point with electric field gradients, with its SCF unconverged, 2 runs (48 atoms, 48 k-points, spin-polarised): 19 to 42 min each on 16 vCPUs (Intel Xeon).", "r²SCAN+rVV10 single point with electric field gradients (48 atoms, 48 k-points, spin-polarised): 45 min on 32 vCPUs (Intel Xeon).", "r²SCAN+rVV10 single point, with its SCF unconverged (48 atoms, 48 k-points, spin-polarised): 7.2 min on 16 vCPUs (AMD EPYC).", "r²SCAN+rVV10 single point (48 atoms, 48 k-points, spin-polarised): 48 min on 32 vCPUs (Intel Xeon).", "Together these used 67 vCPU-hours."]}}